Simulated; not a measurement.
{"formula": "Ba2ZrO4", "space_group": "I4/mmm", "property": "point defect", "of": {"defect": "N on O's site", "site": ["O", "4c", 0, 0.5, 0]}, "method": {"name": "r²SCAN supercell at one k-point, searched from several starting structures in PBEsol, relaxed in VASP, given its energies by single points in our DFT code, corrected for its size, and set against HSE06's band edges", "program": "VASP 6.6.1 for the supercells' structures, with our DFT code for their energies, our DFT code for the band edges and the permittivity, and pydefect 0.10.1 for the correction", "known_error": "Twenty-four acceptors' levels were 0.26 eV from measured ones on average, and mostly too deep; formation energies were 0.5 eV off for Schottky and Frenkel pairs, nearly all in halides, and a like calculation of neutral oxygen vacancies was 0.8 eV off. All those tests but the oxygen vacancies' had VASP's energies for the supercells, and not our DFT code's. The cells weren't relaxed again in our DFT code, which would usually change the energies only slightly. A capture's relaxation and emission peak are more sensitive to that."}, "notes": ["The remaining notes are on the crystal's structure and ground state.", "The gap in r²SCAN is typically 20 to 30% too narrow, by our tests."], "structure": {"cell": {"a": 4.196, "c": 13.474}, "sites": [["Ba", "4e", 0, 0, 0.3527], ["Zr", "2a", 0, 0, 0], ["O", "4c", 0, 0.5, 0], ["O", "4e", 0, 0, 0.1572]], "relaxed_in": "r²SCAN", "starting_structure": "a calculated one from the Materials Project"}, "values": {"host_band_gap_eV": 4.6, "stable_charges": null, "transition_levels": [{"charges": "+3/+2", "above_valence_band_eV": null, "below_conduction_band_eV": null}, {"charges": "+2/0", "above_valence_band_eV": null, "below_conduction_band_eV": null}, {"charges": "0/-1", "above_valence_band_eV": null, "below_conduction_band_eV": null}], "formation_energy_with_fermi_level_at_valence_band_top_eV": {"+3": null, "+2": null, "+1": null, "0": 1.82, "-1": 3.65}, "formation_energy_with_fermi_level_in_mid_gap_eV": 1.35, "growth_for_these_energies": {"favours_the_defect": "most", "chemical_potentials_from_elements_at_0_K_eV": {"N": -1.03, "O": -4.69}, "in_equilibrium_with": ["N₂ gas at 1000 K and 1 bar", "solid BaO from the Materials Project", "solid BaZrN₂ from the Materials Project"]}, "unpaired_electrons": {"+3": null, "+2": null, "0": 1, "-1": 0}, "capture_of_a_carrier": {"charge_before": 0, "captures": "electron", "zero_phonon_line_eV": 2.77, "relaxation_energy_eV": null, "mean_phonon_energy_meV": null, "huang_rhys_factor": null, "classical_barrier_to_nonradiative_capture_eV": null, "emission_peak_if_radiative_eV": null, "emission_width_at_300_K_eV": null}}, "ground_state": {"method": "r²SCAN", "program": "our DFT code", "energy_above_hull_meV_per_atom": 0, "magnetic_order": "none"}, "notes_on_the_results": {"notes": ["Charges from +3 to −1 were calculated, in a supercell of 63 atoms whose images lie 11.2 Å apart. There, at one mean-value k-point, away from Γ, VASP relaxed 16 defect structures with PBEsol, and then, with r²SCAN, the best at each charge that the defect held. A relaxation stops, often at its first step in the second functional, once it is predicted to gain under 4 meV more in the first or 8 meV in the second, and that gain is counted. One that runs out of steps may have up to 50 meV left. The size correction (after Kumagai and Oba) uses a static permittivity of 20 to 44 by axis. Of two sites it is on the one that is lowest at a charge of −1, by 0.37 eV in PBEsol. Its other charges were started only there, and on another site its levels may differ.", "Aligned by the mean electrostatic potential, HSE06's valence-band top lies 0.74 eV below r²SCAN's, and its conduction-band bottom 0.24 eV above r²SCAN's, whose gap is 3.63 eV with the supercell's settings. Unless it is said below, a deep level stays put while those edges move, so its depth changes by that edge's shift.", "The formation energies and levels are from single points in our DFT code with r²SCAN, at the same k-point, on the structures that VASP relaxed: the perfect cell's and the defect's at charges of +3, +2, +1, 0 and −1. The elements' energies are our DFT code's too, as the chemical potentials are. The structures, the spins, the orbitals that decide which states count and the relaxation that follows a capture are VASP's. So are r²SCAN's own gap and band edges above.", "A charge between +2 and 0 may be stable too.", "At a charge of −1, it has 2 Zr at 2.05 Å and 4 Ba at 2.88 Å, where O had 2 Zr at 2.10 Å and 4 Ba at 2.89 Å. At a charge of 0, with one unpaired electron and 64% of the atoms' spin on one N, it has 2 Zr at 2.14 Å and 4 Ba at 2.90 Å, where O had 2 Zr at 2.10 Å and 4 Ba at 2.89 Å. At a charge of +2, with one unpaired electron and 83% of the atoms' spin on one N and one O, it has 1 O at 1.38 Å, 1 Zr at 2.20 Å and 2 Ba at 2.88 Å, where O had 2 Zr at 2.10 Å and 4 Ba at 2.89 Å, and lies 0.5 Å off the site, and one O atom has moved 1.3 Å towards the defect's site. At a charge of +3, with two unpaired electrons and 81% of the atoms' spin on one N and one O, it has 1 O at 1.29 Å and 2 Ba at 2.79 Å, where O had 2 Zr at 2.10 Å and 4 Ba at 2.89 Å, and lies 0.9 Å off the site, and one O atom has moved 1.2 Å towards the defect's site.", "At a charge of 0 the defect can capture an electron from the conduction-band bottom, which frees 2.77 eV. The energy that the atoms then give to phonons is too sensitive to the small forces that were left on the initial structure, so it isn't given, and nor is what follows from it. Any error in HSE06's gap passes into these energies.", "N₂ and O₂ are taken as no richer than at 1000 K and 1 bar, and all else is at 0 K. With the Fermi level near enough to the valence-band top, or less than 0.95 eV below the conduction-band bottom, its energy is below zero, so it would form until it had pushed the Fermi level back.", "No charge more positive than +3 was calculated, though it may reach one, so a level may be missing, and the formation energy too high. Each charge's spin was chosen in PBEsol, at a k-point that splits degenerate levels, so a higher one may be the true one. Only the nearest neighbours are listed, so longer bonds may be left out. HSE06 often makes so wide a gap too narrow, by a few tenths of an eV or, in the widest, by over 2 eV, so levels may lie further from one edge or both than is given, and one just inside the true gap may be missed. The edges' error also passes into the formation energies of charged states, and of those with a shallow or localised carrier.", "With two or more holes, this defect may have a lower structure than the search found, since the atoms around it can then bond or move in more ways than were tried. So the values that this is likeliest to change aren't given, and the others are for the structures that were found."]}, "run_times": {"this_property": ["Our DFT code, r²SCAN single point, 7 runs: from 6 s (7 atoms, 72 k-points) to 53 s (63 atoms, 1 k-point) on 4 vCPUs, summing to 3.4 min.", "Our DFT code, HSE06 single point with band energies (7 atoms, 75 k-points, bands at 3 k-points): 19 s on 16 vCPUs (AMD EPYC).", "Our DFT code, r²SCAN single point with band energies (7 atoms, 147 k-points, bands at 4 k-points): 6 s on 4 vCPUs (AMD EPYC).", "Our DFT code, r²SCAN DFPT Γ-point phonons, permittivity and Born charges with their ground state (7 atoms, 72 k-points, 72-point k-mesh for the density and further k-points of its own for the field's response): 48 s on 4 vCPUs (Intel Xeon Platinum 8259CL).", "pydefect, finite-size charge corrections, 19 runs: 2 to 3 s each on 4 vCPUs (AMD EPYC), summing to 51 s.", "Its runs, timed or not, include those on the perfect crystal, and any on an element, but not those behind its hull of competing phases."]}}